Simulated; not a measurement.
{"property": "formation energy and charge levels of a defect in a 2D semiconductor or insulator", "host": "monolayer HfS₂ (1T)", "formula": "HfS2", "defect": "Zn on a site of Hf", "symbol": "Zn_Hf", "series": ["Atoms on a site of Hf, in monolayer HfS₂, with what is put in changing", "Monolayers with Zn on the site of a cation, with the host changing"], "method": "Plane-wave PAW DFT in our DFT code, on a free-standing monolayer that repeats only in its plane, with no symmetry and no vibrations. r²SCAN+rVV10 made 81 rough relaxations in a cell of 36 sites at one k-point, from different sites, remade bonds, random moves and net spins, and from the lowest neutral shapes among 120 relaxations in the learned potential PET-MAD and in another. r²SCAN+rVV10 relaxed the lowest few at each charge in the main cell of 108 sites at Γ, and HSE06, which has no dispersion here, relaxed the lowest few of those, and each charge's shape at the next. r²SCAN+rVV10 also tried HSE06's lowest. rev-vdW-DF2 relaxed only r²SCAN+rVV10's lowest, or failing that HSE06's. Each of these three functionals has its own lattice, which is held. Forces were brought under 0.025 eV/Å. The charges from −2 to +2 were tried. The screened hybrid is a single point on HSE06's structure. It is r²SCAN with a share of exact exchange that follows the sheet's calculated screening, from 10% at short range to 100% at long range. Spin–orbit coupling is only in the values that name it, which are single points with any moment along the normal. Each listed charge's lowest state in the main cell was tested by our DFT code's search for lower electronic states. A charged cell is corrected to a lone defect by our own form of the dielectric-slab correction (after Komsa and others, Phys. Rev. X 4, 031044), with r²SCAN+rVV10's static polarisabilities and the far atoms' potentials.", "lab_check_and_known_error": "This kind missed its lab check for levels, sites and ionisation energies, and passed it for the type of doping. The levels were measured by tunnelling in Mo and W dichalcogenides on substrates, while these sheets are free, and are themselves uncertain by 0.1 to 0.35 eV. With spin–orbit shifts added, HSE06's one-electron levels missed 21 measured depths by 0.30 eV on average (14% of the gap, against a mark of 10%), mostly by being shallower, and ordered 87% of clearly different pairs rightly. Its charge transition levels missed 12 by 0.29 eV (15%), the screened hybrid's by 0.27 (14%), and both ordered only 55% rightly. HSE06 had the measured type of doping in 24 of 26 cases, and the site, shape or spin in 10 of 14, some of them measured on thicker crystals, and two hosts' ionisation energies missed by 3% on average. Before doubtful measurements were set aside those were 25 of 29, 10 of 15 and, for three hosts, 6%. No formation energy was checked against a measurement. In r²SCAN+rVV10, and mostly in Mo and W dichalcogenides, a cell about twice as large moved formation energies and levels by 0.02 eV on average (under 1% of the mean energy or gap), though a shallow carrier's can move by 0.2. In that functional VASP repeated 49 formation energies to 0.02 eV on average (0.7% of their mean size), and 99 levels to under 0.01 eV (0.3% of the gap). In 59 cases from across this kind, a search with three times the starts found an HSE06 state that was over 0.1 eV lower (4% of a typical gap) at 10 of 195 charges, by up to 0.85 eV, though at none in a Mo or W dichalcogenide.", "definitions": "A defect counts as named while its guests stay near their sites and no other atom leaves its own by most of a bond. Other defects of the same atoms, such as swaps, weren't searched in full. Charge transition levels are thermodynamic, between the lowest shapes and spins found at each charge, and include the weakly screened energy of charging a sheet in vacuum. Of the band gaps, only the screened hybrid's and G₀W₀'s have that energy too, so a level just beyond another method's edge (a negative depth) can be inside a free sheet's gap. The screened hybrid's depths can be a few tenths of an eV too large, as its gap is mostly wider than G₀W₀'s and lacks spin–orbit coupling. A substrate or a dielectric would narrow the gap, and make donors and acceptors shallower. A carrier spreads over the cell if its mean weight on the outer half of the atoms is over 60% of that on all. A charge that is only such a carrier isn't counted, and a method that doesn't hold a charge has no value for its levels. A defect that is positive at mid-gap acts as a donor, and one that is negative as an acceptor, while a neutral one may still be a deep trap. There two charges are given where a level lies within 0.1 eV, and a neutral defect's spread carrier counts as given up. The screening length is 2π times the in-plane polarisability. One-electron levels are Kohn–Sham eigenvalues above that method's valence band, aligned by the far atoms with no charge correction. They're among the ten bands on either side of the last filled one, less those that spread over the cell. Without spin or spin–orbit coupling each holds two electrons. HSE06's solid reservoirs have r²SCAN+rVV10's cells, which are scaled to its own minimum unless they hold layers, chains or molecules. In a limit that is rich in one of the host's elements, the monolayer sets the other's, and no further compound is considered. A method in which the monolayer is unstable against its elements has no such limits. Heights count from the bent sheet, and nearest atoms are in Å from the defect's middle, with z along the normal. Moments are Hirshfeld's. A small v is a vacancy.", "notes": ["Zn_Hf(-1) is counted, in r²SCAN+rVV10 and the runs that start from it, with another shape. There: One Zn lies on a site of Hf, with 6 S at 2.57 (×5) and 2.59 Å and 6 Hf at 3.53 (×3) and 3.55 (×3) Å."], "host_values": {"lattice_constants_Å": {"HSE06": [3.649], "r²SCAN+rVV10": [3.633], "rev-vdW-DF2": [3.629]}, "bonds_in_HSE06_Å": {"Hf–S": [2.55]}, "band_gap_eV": {"HSE06": 2.18, "screened hybrid": 3.05, "r²SCAN+rVV10": 1.63, "rev-vdW-DF2": 1.22, "r²SCAN+rVV10 with spin–orbit coupling": 1.56, "G₀W₀ from r²SCAN, on HSE06's structure": 3.04}, "valence_band_from_the_vacuum_eV": {"HSE06": -7.06, "screened hybrid": -7.5, "r²SCAN+rVV10": -6.71, "rev-vdW-DF2": -6.52, "r²SCAN+rVV10 with spin–orbit coupling": -6.64}, "static_screening_length_in_r²SCAN+rVV10_Å": 101.8, "carriers_trapped_by_the_perfect_sheet": {"about": "In the same cells and methods, the sheet with no defect was searched for a pair of holes or of electrons that traps itself, from joined atoms and broken bonds, and in HSE06 for a single carrier, from a few distortions. A positive depth means that they are lower trapped than in the band, and a negative one that the state is metastable. No barrier to trapping was calculated, and none of this was checked against a measurement.", "states": [{"carriers": "two holes", "structure_in_HSE06": "Of the host's atoms, these have drawn together: S–S from 3.65 to 2.09 Å. Of the host's atoms, these have drawn apart: Hf–S from 2.55 to 3.66 Å (×2). The sheet bends by 0.2 Å across the cell.", "transition": "(+2/0)", "above_the_valence_band_eV": {"HSE06": -0.27, "screened hybrid": 0.06, "r²SCAN+rVV10": -0.7}}]}, "formation_energy_eV_per_formula_unit": {"HSE06": -5.32, "r²SCAN+rVV10": -5.21, "rev-vdW-DF2": -4.72}}, "formation_energy_when_neutral_eV": {"from hcp Zn and hcp Hf": {"HSE06": 5.6, "r²SCAN+rVV10": 5.75, "rev-vdW-DF2": 5.28}, "on the two limits": "They are lower bounds, since a guest's own compounds with the host's elements may form first, which can raise them by several eV.", "Hf-rich, with Zn from hcp Zn": {"HSE06": 5.6, "r²SCAN+rVV10": 5.75, "rev-vdW-DF2": 5.28}, "S-rich, with Zn from hcp Zn": {"HSE06": 0.28, "r²SCAN+rVV10": 0.54, "rev-vdW-DF2": 0.57}}, "charge_with_the_Fermi_level_at_mid_gap": {"HSE06": "0 or -2", "screened hybrid": "0 or -2", "r²SCAN+rVV10": "0 or -2", "rev-vdW-DF2": "0 or -2"}, "charges_stable_within_the_gap": {"HSE06": [2, 0, -2], "screened hybrid": [2, 0, -2]}, "charge_transition_levels": [{"transition": "(+2/+1)", "from_the_vacuum_eV": {"HSE06": -6.41, "screened hybrid": -6.52, "r²SCAN+rVV10": -6.54, "r²SCAN+rVV10 with spin–orbit coupling": -6.54}, "above_the_valence_band_eV": {"HSE06": 0.65, "screened hybrid": 0.97, "r²SCAN+rVV10": 0.17, "r²SCAN+rVV10 with spin–orbit coupling": 0.1}, "below_the_conduction_band_eV": {"HSE06": 1.53, "screened hybrid": 2.08, "r²SCAN+rVV10": 1.45, "r²SCAN+rVV10 with spin–orbit coupling": 1.46}, "notes_on_the_results": {"caution": ["In HSE06 the charge +1 is never the lowest (negative U)."]}}, {"transition": "(+1/0)", "from_the_vacuum_eV": {"HSE06": -6.96, "screened hybrid": -6.98, "r²SCAN+rVV10": -6.9, "r²SCAN+rVV10 with spin–orbit coupling": -6.89}, "above_the_valence_band_eV": {"HSE06": 0.1, "screened hybrid": 0.51, "r²SCAN+rVV10": -0.19, "r²SCAN+rVV10 with spin–orbit coupling": -0.25}, "below_the_conduction_band_eV": {"HSE06": 2.08, "screened hybrid": 2.54, "r²SCAN+rVV10": 1.81, "r²SCAN+rVV10 with spin–orbit coupling": 1.82}, "notes_on_the_results": {"caution": ["In HSE06 the charge +1 is never the lowest (negative U)."]}}, {"transition": "(0/-1)", "caution": "Some of these results are doubtful; see the notes after them.", "from_the_vacuum_eV": {"HSE06": -5.56, "screened hybrid": -5.72, "r²SCAN+rVV10": -5.82, "rev-vdW-DF2": -5.93, "r²SCAN+rVV10 with spin–orbit coupling": -5.88}, "above_the_valence_band_eV": {"HSE06": 1.5, "screened hybrid": 1.78, "r²SCAN+rVV10": 0.89, "rev-vdW-DF2": 0.59, "r²SCAN+rVV10 with spin–orbit coupling": 0.76}, "below_the_conduction_band_eV": {"HSE06": 0.69, "screened hybrid": 1.28, "r²SCAN+rVV10": 0.74, "rev-vdW-DF2": 0.63, "r²SCAN+rVV10 with spin–orbit coupling": 0.8}, "notes_on_the_results": {"caution": ["In r²SCAN+rVV10, rev-vdW-DF2 and r²SCAN+rVV10 with spin–orbit coupling a carrier spreads over the cell, unlike in HSE06. At the charge -1, r²SCAN+rVV10 has another shape or spin than HSE06, and rev-vdW-DF2 starts from that. In HSE06 the charge -1 is never the lowest (negative U)."]}}, {"transition": "(-1/-2)", "caution": "Some of these results are doubtful; see the notes after them.", "from_the_vacuum_eV": {"HSE06": -6.2, "screened hybrid": -6.24, "r²SCAN+rVV10": -6.11, "rev-vdW-DF2": -5.92, "r²SCAN+rVV10 with spin–orbit coupling": -6.04}, "above_the_valence_band_eV": {"HSE06": 0.85, "screened hybrid": 1.26, "r²SCAN+rVV10": 0.6, "rev-vdW-DF2": 0.6, "r²SCAN+rVV10 with spin–orbit coupling": 0.6}, "below_the_conduction_band_eV": {"HSE06": 1.33, "screened hybrid": 1.8, "r²SCAN+rVV10": 1.02, "rev-vdW-DF2": 0.62, "r²SCAN+rVV10 with spin–orbit coupling": 0.97}, "notes_on_the_results": {"caution": ["In r²SCAN+rVV10, rev-vdW-DF2 and r²SCAN+rVV10 with spin–orbit coupling a carrier spreads over the cell, unlike in HSE06. At the charge -1, r²SCAN+rVV10 has another shape or spin than HSE06, and rev-vdW-DF2 starts from that. In HSE06 the charge -1 is never the lowest (negative U)."]}}, {"transition": "(+2/0)", "from_the_vacuum_eV": {"HSE06": -6.68, "screened hybrid": -6.75, "r²SCAN+rVV10": -6.72, "rev-vdW-DF2": -6.7, "r²SCAN+rVV10 with spin–orbit coupling": -6.72}, "above_the_valence_band_eV": {"HSE06": 0.37, "screened hybrid": 0.74, "r²SCAN+rVV10": -0.01, "rev-vdW-DF2": -0.18, "r²SCAN+rVV10 with spin–orbit coupling": -0.08}, "below_the_conduction_band_eV": {"HSE06": 1.81, "screened hybrid": 2.31, "r²SCAN+rVV10": 1.63, "rev-vdW-DF2": 1.4, "r²SCAN+rVV10 with spin–orbit coupling": 1.64}}, {"transition": "(0/-2)", "from_the_vacuum_eV": {"HSE06": -5.88, "screened hybrid": -5.98, "r²SCAN+rVV10": -5.96, "rev-vdW-DF2": -5.92, "r²SCAN+rVV10 with spin–orbit coupling": -5.96}, "above_the_valence_band_eV": {"HSE06": 1.17, "screened hybrid": 1.52, "r²SCAN+rVV10": 0.75, "rev-vdW-DF2": 0.6, "r²SCAN+rVV10 with spin–orbit coupling": 0.68}, "below_the_conduction_band_eV": {"HSE06": 1.01, "screened hybrid": 1.54, "r²SCAN+rVV10": 0.88, "rev-vdW-DF2": 0.63, "r²SCAN+rVV10 with spin–orbit coupling": 0.88}}], "agreement_of_the_methods": "HSE06, r²SCAN+rVV10 and rev-vdW-DF2 agree on the sign of the formation energy from the elements, and span 0.47 eV, or 8% of the largest. HSE06, screened hybrid, r²SCAN+rVV10 and rev-vdW-DF2 agree on its charge at mid-gap, though a level lies close to there. From the vacuum, the 3 functionals' (+2/+1) levels span 0.13 eV, or 6% of HSE06's gap. From the vacuum, the 3 functionals' (+1/0) levels span 0.08 eV, or 4% of HSE06's gap. From the vacuum, the 4 functionals' (0/-1) levels span 0.37 eV, or 17% of HSE06's gap. From the vacuum, the 4 functionals' (-1/-2) levels span 0.32 eV, or 15% of HSE06's gap. From the vacuum, the 4 functionals' (+2/0) levels span 0.07 eV, or 3% of HSE06's gap. From the vacuum, the 4 functionals' (0/-2) levels span 0.10 eV, or 5% of HSE06's gap.", "states": [{"charge": 2, "method": "HSE06", "net_spin_μB": 0, "structure": "One S lies 0.25 Å along the normal and 1.17 Å sideways from a site of Hf, with 2 S at 2.07 Å, 1 Zn at 2.37 Å and 2 Hf at 3.00 Å. From it, that site's other neighbours are 3 S at 3.43 and 3.73 (×2) Å. One Zn lies 0.82 Å along the normal and 0.88 Å sideways from a site of Hf, with 4 S at 2.25 (×2), 2.37 and 2.41 Å and 2 Hf at 3.05 Å. A site of S is empty, and around it Hf–Hf is 4.03 Å, against 3.65 Å in the perfect sheet. Those two sites are 2.54 Å apart. The sheet bends by 0.3 Å across the cell.", "Bader_charges_e": ["S -0.26", "Zn +0.91"], "one_electron_levels_in_the_gap_eV": {"HSE06": [], "r²SCAN+rVV10 with spin–orbit coupling": ["1.46 (×2): empty"]}, "charge_correction_eV": 1.9, "nearest_atoms": ["S -0.49 0.28 0.26", "Zn 1.28 -0.74 -0.93", "S 0.45 1.66 1.49", "S -1.21 -1.21 1.49", "S 2.56 0.90 -1.79", "S 0.50 -2.67 -1.79", "S 2.38 -1.37 1.12", "Hf -1.41 3.14 0.41", "Hf -3.42 -0.35 0.41", "Hf 2.39 -3.49 -0.20", "Hf 4.22 -0.32 -0.21", "S -3.17 1.83 1.68", "S 0.32 3.80 -1.29", "S -3.13 -2.18 -1.28", "S 4.21 -2.43 -1.65", "S -4.89 0.77 -1.21", "S -3.12 3.85 -1.21", "Hf -1.25 -3.56 -0.21", "Hf 2.45 2.86 -0.22"], "next_states_found": [{"higher_by_eV": {"HSE06": 0.02}, "net_spin_μB": 0, "structure": "One S lies 0.39 Å outwards and 1.08 Å sideways from a site of S, with 1 S at 2.08 Å and 2 Hf at 2.58 and 2.70 Å. One S lies 0.07 Å from the sheet's middle plane, bridging two atoms, with 1 S at 2.10 Å, 1 Zn at 2.34 Å and 2 Hf at 2.69 and 2.74 Å. One Zn lies 0.75 Å along the normal and 0.70 Å sideways from a site of Hf, with 4 S at 2.28 (×2), 2.34 and 2.41 Å and 2 Hf at 3.13 and 3.16 Å. From it, that site's other neighbours are 1 S at 3.30 Å. A site of S is empty, and around it Hf–Hf is 3.93 Å, against 3.65 Å in the perfect sheet. Of the host's atoms, these have drawn apart: Hf–S from 2.55 to 3.34 Å. The sheet bends by 0.3 Å across the cell."}]}, {"charge": 1, "method": "HSE06", "net_spin_μB": 1, "structure": "One S lies 0.14 Å from the sheet's middle plane, bridging two atoms, with 1 S at 2.08 Å, 1 Zn at 2.35 Å and 2 Hf at 2.67 and 2.85 Å. One Zn lies 0.80 Å along the normal and 0.77 Å sideways from a site of Hf, with 4 S at 2.27, 2.29, 2.35 and 2.41 Å and 2 Hf at 3.10 Å. From it, that site's other neighbours are 2 S at 3.34 and 3.75 Å. A site of S is empty, and around it Hf–Hf is 3.96 Å, against 3.65 Å in the perfect sheet. Those two sites are 2.54 Å apart. The sheet bends by 0.3 Å across the cell.", "largest_moments_μB": ["S 0.58", "S 0.21"], "Bader_charges_e": ["S -0.55", "Zn +0.93"], "one_electron_levels_in_the_gap_eV": {"HSE06": ["1.17: down, empty, 86% on S, 13% on Hf"], "r²SCAN+rVV10 with spin–orbit coupling": ["0.44: empty"]}, "charge_correction_eV": 0.48, "nearest_atoms": ["S -0.51 0.15 -0.11", "Zn 1.50 -0.79 -0.88", "S -0.93 -1.28 1.35", "S 2.87 0.82 -1.70", "S 0.84 -2.78 -1.79", "S 2.63 -1.46 1.14", "Hf -3.09 -0.46 0.22", "Hf -1.00 2.89 0.50", "S 0.97 1.88 1.70", "Hf 2.67 -3.57 -0.19", "Hf 4.50 -0.41 -0.15", "S -2.90 1.66 1.65", "S 0.65 3.69 -1.26", "S -2.86 -2.37 -1.41", "S -2.73 3.71 -1.18", "S 4.52 -2.52 -1.61", "S -4.63 0.68 -1.31", "Hf 2.68 2.73 -0.05", "Hf -0.96 -3.62 -0.25"], "next_states_found": [{"higher_by_eV": {"HSE06": 0.14}, "net_spin_μB": 1, "structure": "One S lies 0.26 Å outwards and 1.01 Å sideways from a site of S, with 1 S at 2.09 Å and 2 Hf at 2.57 and 2.71 Å. One Zn lies 0.63 Å along the normal and 0.57 Å sideways from a site of Hf, with 4 S at 2.31 (×2), 2.35 and 2.38 Å and 2 Hf at 3.17 and 3.22 Å. From it, that site's other neighbours are 1 S at 3.33 Å. Around a taken site of Hf, S–S has closed from 3.56 to 2.97 Å. Those two sites are 2.55 Å apart. Of the host's atoms, these have drawn apart: Hf–S from 2.55 to 3.40 Å. The sheet bends by 0.3 Å across the cell."}]}, {"charge": 0, "method": "HSE06", "net_spin_μB": 0, "structure": "One Zn lies 0.86 Å along the normal and 0.72 Å sideways from a site of Hf, with 4 S at 2.26, 2.31, 2.40 and 2.44 Å and 2 Hf at 3.12 Å. From it, that site's other neighbours are 2 S at 3.04 and 3.81 Å. Of the host's atoms, these have drawn together: S–S from 3.56 to 2.12 Å. The sheet bends by 0.3 Å across the cell.", "Bader_charges_e": ["Zn +0.95"], "one_electron_levels_in_the_gap_eV": {"HSE06": [], "r²SCAN+rVV10 with spin–orbit coupling": []}, "nearest_atoms": ["Zn 0.00 0.00 -0.88", "S -2.19 0.93 -0.59", "S -2.34 -0.44 1.02", "S 1.41 1.62 -1.58", "S -0.59 -2.01 -1.85", "S 1.13 -0.74 1.15", "S -0.50 2.63 1.83", "Hf 3.00 0.34 -0.09", "Hf 1.20 -2.81 -0.22", "S 3.07 -1.76 -1.59", "Hf 1.15 3.44 0.24", "Hf -2.36 3.49 0.56", "Hf -2.45 -2.86 -0.36", "Hf -4.58 0.27 0.08"], "next_states_found": [{"higher_by_eV": {"HSE06": 0.19}, "net_spin_μB": 0, "structure": "One Zn lies 0.58 Å along the normal and 0.38 Å sideways from a site of Hf, with 4 S at 2.32, 2.35, 2.41 and 2.43 Å and 2 Hf at 3.26 and 3.37 Å. From it, that site's other neighbours are 2 S at 3.31 and 3.88 Å. Of the host's atoms, these have drawn together: S–S from 3.65 to 2.09 Å. Of the host's atoms, these have drawn apart: Hf–S from 2.55 to 3.47 Å. The sheet bends by 0.3 Å across the cell."}, {"higher_by_eV": {"HSE06": 1.23}, "net_spin_μB": 2, "structure": "One Zn lies 0.23 Å along the normal and 0.34 Å sideways from a site of Hf, with 5 S at 2.37, 2.51 (×2), 2.54 and 2.56 Å and 2 Hf at 3.32 Å. From it, that site's other neighbours are 1 S at 3.18 Å."}]}, {"charge": -1, "method": "HSE06", "net_spin_μB": 1, "structure": "One Zn lies 0.24 Å along the normal and 0.33 Å sideways from a site of Hf, with 5 S at 2.37, 2.50, 2.52, 2.54 and 2.56 Å and 2 Hf at 3.32 Å. From it, that site's other neighbours are 1 S at 3.20 Å.", "largest_moments_μB": ["S 0.67", "S 0.06", "S 0.06"], "Bader_charges_e": ["Zn +1.02"], "one_electron_levels_in_the_gap_eV": {"HSE06": ["0.88: down, empty, 89% on S, 9% on Hf"], "r²SCAN+rVV10 with spin–orbit coupling": []}, "charge_correction_eV": 0.48, "nearest_atoms": ["Zn 0.00 0.00 -0.28", "S 0.01 -1.98 -1.59", "S -1.78 -0.74 1.37", "S 1.76 1.37 -1.42", "S 1.79 -0.75 1.39", "S -1.76 1.38 -1.45", "S 0.00 2.70 1.42", "Hf -1.79 -2.79 -0.03", "Hf 1.79 -2.79 -0.02", "Hf 3.56 0.32 0.01", "Hf -3.55 0.33 -0.01", "Hf -1.84 3.48 -0.19", "Hf 1.84 3.49 -0.18"], "next_states_found": [{"higher_by_eV": {"HSE06": 0.22}, "net_spin_μB": 1, "structure": "One Zn lies on a site of Hf, with 6 S at 2.59 (×5) and 2.61 Å and 6 Hf at 3.55 Å."}]}, {"charge": -2, "method": "HSE06", "net_spin_μB": 0, "structure": "One Zn lies on a site of Hf, with 6 S at 2.59 (×5) and 2.60 Å and 6 Hf at 3.55 Å.", "Bader_charges_e": ["Zn +1.07"], "one_electron_levels_in_the_gap_eV": {"HSE06": [], "r²SCAN+rVV10 with spin–orbit coupling": []}, "charge_correction_eV": 1.93, "nearest_atoms": ["Zn 0.00 0.00 0.01", "S 1.86 -1.07 1.45", "S -1.86 -1.07 1.45", "S 1.85 1.07 -1.45", "S -1.85 1.07 -1.45", "S 0.00 2.14 1.46", "S 0.00 -2.15 -1.45", "Hf -1.77 3.07 0.01", "Hf 1.77 3.07 0.01", "Hf 1.77 -3.07 0.00", "Hf 3.55 0.00 0.00", "Hf -1.77 -3.07 0.00", "Hf -3.55 0.00 0.00"]}], "lowest_neutral_shapes_of_the_search": [{"method": "r²SCAN+rVV10, roughly, in the small cell", "above_the_lowest_eV": 0.0, "net_spin_μB": 0, "structure": "One Zn lies 0.79 Å along the normal and 0.73 Å sideways from a site of Hf, with 4 S at 2.25, 2.29, 2.39 and 2.43 Å and 2 Hf at 3.09 Å. From it, that site's other neighbours are 2 S at 2.97 and 3.71 Å. Of the host's atoms, these have drawn together: S–S from 3.56 to 2.14 Å. The sheet bends by 0.2 Å across the cell."}, {"method": "r²SCAN+rVV10, roughly, in the small cell", "above_the_lowest_eV": 0.09, "net_spin_μB": 0, "structure": "One Zn lies 0.53 Å along the normal and 0.41 Å sideways from a site of Hf, with 4 S at 2.31, 2.36, 2.38 and 2.42 Å and 2 Hf at 3.26 and 3.33 Å. From it, that site's other neighbours are 2 S at 3.25 and 3.86 Å. Of the host's atoms, these have drawn together: S–S from 3.63 to 2.10 Å. Of the host's atoms, these have drawn apart: Hf–S from 2.54 to 3.51 Å. The sheet bends by 0.2 Å across the cell."}, {"method": "r²SCAN+rVV10, roughly, in the small cell", "above_the_lowest_eV": 0.43, "net_spin_μB": 0, "structure": "One S lies 0.13 Å inwards and 1.34 Å sideways from a site of S, with 1 S at 2.11 Å, 1 Zn at 2.39 Å and 1 Hf at 2.78 Å. From it, that site's other neighbours are 1 Hf at 3.88 Å. One Zn lies 0.92 Å along the normal and 0.23 Å sideways from a site of Hf, with 4 S at 2.31, 2.33, 2.35 and 2.39 Å and 1 Hf at 3.44 Å. From it, that site's other neighbours are 2 S at 3.18 and 3.51 Å. Those two sites are 2.55 Å apart."}, {"method": "r²SCAN+rVV10, roughly, in the small cell", "above_the_lowest_eV": 0.59, "net_spin_μB": 0, "structure": "One Zn lies on a site of Hf, with 6 S at 2.46 (×4) and 2.70 (×2) Å."}], "run_times": ["r²SCAN+rVV10 single point in our DFT code (36 atoms): 14 s on 4 vCPUs (AMD EPYC).", "r²SCAN+rVV10 rough relaxations of the search, up to eight in turn, in our DFT code, 17 runs (36 atoms): 40 to 741 s each on 4 vCPUs (AMD EPYC 9755).", "relaxations with a learned potential, and not DFT (36 atoms): 6 s on one shared H100.", "relaxations with the learned potential PET-MAD, and not DFT (36 atoms): 83 s on 16 vCPUs (AMD EPYC).", "r²SCAN+rVV10 single point in our DFT code, 7 runs (108 atoms): 43 to 171 s each on 16 vCPUs (AMD EPYC, AMD EPYC 9755, Intel Xeon 6975P-C, Intel Xeon Platinum 8488C).", "r²SCAN+rVV10 relaxation in our DFT code, 12 runs (108 atoms): 136 to 671 s each on 16 vCPUs (AMD EPYC 9755, Intel Xeon 6975P-C, Intel Xeon Platinum 8488C).", "HSE06 single point in our DFT code (108 atoms): 17 s on one H200.", "HSE06 relaxation in our DFT code, 16 runs (108 atoms): 12 to 55 s each on one H100.", "HSE06 search for a lower electronic state in our DFT code, 6 runs (108 atoms): 37 to 59 s each on one H100.", "r²SCAN+rVV10 search for a lower electronic state in our DFT code, 6 runs (108 atoms): 314 to 580 s each on 16 vCPUs (AMD EPYC 9755, Intel Xeon 6975P-C).", "screened hybrid single point in our DFT code (108 atoms): 38 s on one H200.", "screened hybrid single point with a search for a lower electronic state in our DFT code, 5 runs (108 atoms): 41 to 119 s each on one H100.", "rev-vdW-DF2 single point in our DFT code (108 atoms): 30 s on 16 vCPUs (AMD EPYC).", "rev-vdW-DF2 relaxation with a search for a lower electronic state in our DFT code, 5 runs (108 atoms): 91 to 849 s each on 16 vCPUs (AMD EPYC 9755, Intel Xeon 6975P-C, Intel Xeon Platinum 8488C).", "r²SCAN+rVV10 spin–orbit single point in our DFT code (108 atoms): 22 s on one H100.", "r²SCAN+rVV10 spin–orbit single point with a search for a lower electronic state in our DFT code, 5 runs (108 atoms): 19 to 63 s each on one H100."]}